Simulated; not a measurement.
{"material": "amorphous Tm₀.₉Ba₀.₁O₁.₄₅ on 4H-SiC", "family": "amorphous insulators on GaN and silicon carbide", "design": {"channel": "4H-SiC", "host": "Tm", "guest": "Ba", "share": 0.1, "nitrogen": 0}, "what": "one periodic stack of partly crystallised Tm₀.₉Ba₀.₁O₁.₄₅ and 4H-SiC(0001), with two interfaces", "formula": "Ba4Tm34C120H24O67Si120", "method": "Quenched from the melt with the learned potential PET-MAD, and partly relaxed in r²SCAN (our DFT code) with the channel's inner planes held. The barriers use this stack's line-up, HSE06 edges for the channel, and dielectric-dependent PBE0 edges for the vibrating glass. The channel is two mirrored halves, whose backs are capped with hydrogen and face each other across a gap.", "check_against_measurements": {"summary": "Barriers for holes were compared with 18 photoemission values from three groups, mostly of simple oxides on GaN. A change of insulator within one group's values was 0.63 eV off, against 1.03 eV for predicting no change, but among the metal oxides alone it was hardly better than predicting no change. Barriers for electrons failed the same check (1.6 eV off, no better than no change), and oxynitrides, the interface's own dipole and the other properties are unchecked.", "properties": {"barrier for holes": {"bar": "missed, with an error in a change of 0.63 eV, where 0.5 was allowed and predicting no change gives 1.03", "least_change_taken_as_resolved": "0.65 eV"}}, "failed": {"barrier for electrons": "an error in a change of 1.63 eV, against a bar of 0.50 and 1.60 for predicting no change"}}, "known_limit": "Against 12 measured cases on GaN and SiC, ten of this method's conduction edges were within about 0.8 eV, as often high as low. MgO's was about 3 eV too low, and that of an oxide of Al and Ti 1.5 eV too high. So a change in the barrier for electrons between insulators was no better than predicting none. Where our DFT code holds a lanthanide's 4f shell in the core, it uses pslibrary's PAW files with an added f projector. That projector was set by agreement with VASP, so a repeat in VASP isn't wholly independent.", "caveats": ["The learned potential treated Tm as Lu. DFT has Tm with its 4f shell in the core, so the edges leave out any 4f levels.", "By our own rule, a cell is partly crystallised if its cations' strongest Bragg peak is over half a perfect crystal's. Glassy ones have 0.15 to 0.4 of it, and some lie between.", "The hybrid's gaps of these glasses can miss those of real films by about 2 eV either way. Silica's is 9.9 eV against a measured 8.9 (Afanas'ev and Stesmans, 2000), and MgO's barriers on GaN are 2.3 eV for holes and 0.1 for electrons, against a measured 1.2 and 2.8 (Supardan and colleagues, 2019)."], "quench_ps": 14.1, "partly_crystallised": true, "strongest_bragg_peak_of_the_cations": 0.661, "barriers_ev": {"electrons": 0.189, "holes": 2.246}, "r2scan_gap_at_one_k_point_ev": 2.014, "largest_force_left_ev_angstrom": 0.061, "structure_from_learned_potential": {"lattice_angstrom": [[9.228, 5.328, 0.0], [-9.228, 5.328, 0.0], [0.0, 0.0, 44.712]], "sites_fractional": [["Si", 0.9978, 0.4926, 0.6136], ["Si", 0.1633, 0.8284, 0.6148], ["Si", 0.9967, 0.997, 0.6129], ["Si", 0.1645, 0.3312, 0.6147], ["Si", 0.3265, 0.6637, 0.6138], ["Si", 0.3282, 0.1597, 0.6134], ["Si", 0.5042, 0.4948, 0.6125], ["Si", 0.6659, 0.8291, 0.6144], ["Si", 0.4971, 0.9982, 0.6143], ["Si", 0.6641, 0.3291, 0.6041], ["Si", 0.8324, 0.6647, 0.6141], ["Si", 0.8343, 0.1643, 0.6148], ["C", 0.1607, 0.6619, 0.5988], ["C", 0.3306, 0.995, 0.5995], ["C", 0.1646, 0.165, 0.5992], ["C", 0.3339, 0.4976, 0.6003], ["C", 0.4985, 0.8311, 0.6004], ["C", 0.4956, 0.3256, 0.5975], ["C", 0.6673, 0.6652, 0.5989], ["C", 0.8298, 0.9972, 0.5994], ["C", 0.6669, 0.1628, 0.5991], ["C", 0.8322, 0.4977, 0.5992], ["C", 0.9985, 0.8304, 0.5994], ["C", 0.9983, 0.3288, 0.5992], ["Si", 0.1657, 0.666, 0.5569], ["Si", 0.3321, 0.9983, 0.5571], ["Si", 0.166, 0.1664, 0.557], ["Si", 0.3331, 0.4997, 0.5574], ["Si", 0.4995, 0.8326, 0.5575], ["Si", 0.4982, 0.3318, 0.5554], ["Si", 0.6671, 0.6675, 0.5568], ["Si", 0.8327, 0.9996, 0.557], ["Si", 0.6668, 0.165, 0.556], ["Si", 0.8342, 0.5009, 0.556], ["Si", 0.9999, 0.8331, 0.5571], ["Si", 0.0003, 0.3324, 0.557], ["C", 0.1667, 0.5, 0.5426], ["C", 0.3333, 0.8333, 0.5426], ["C", 0.1667, 1.0, 0.5426], ["C", 0.3333, 0.3333, 0.5426], ["C", 0.5, 0.6667, 0.5426], ["C", 0.5, 0.1667, 0.5426], ["C", 0.6667, 0.5, 0.5426], ["C", 0.8333, 0.8333, 0.5426], ["C", 0.6667, 1.0, 0.5426], ["C", 0.8333, 0.3333, 0.5426], ["C", 0.0, 0.6667, 0.5426], ["C", 0.0, 0.1667, 0.5426], ["Si", 0.1667, 0.5, 0.5003], ["Si", 0.3333, 0.8333, 0.5003], ["Si", 0.1667, 1.0, 0.5003], ["Si", 0.3333, 0.3333, 0.5003], ["Si", 0.5, 0.6667, 0.5003], ["Si", 0.5, 0.1667, 0.5003], ["Si", 0.6667, 0.5, 0.5003], ["Si", 0.8333, 0.8333, 0.5003], ["Si", 0.6667, 1.0, 0.5003], ["Si", 0.8333, 0.3333, 0.5003], ["Si", 0.0, 0.6667, 0.5003], ["Si", 0.0, 0.1667, 0.5003], ["C", 0.1667, 0.6667, 0.4862], ["C", 0.3333, 0.0, 0.4862], ["C", 0.1667, 0.1667, 0.4862], ["C", 0.3333, 0.5, 0.4862], ["C", 0.5, 0.8333, 0.4862], ["C", 0.5, 0.3333, 0.4862], ["C", 0.6667, 0.6667, 0.4862], ["C", 0.8333, 0.0, 0.4862], ["C", 0.6667, 0.1667, 0.4862], ["C", 0.8333, 0.5, 0.4862], ["C", 0.0, 0.8333, 0.4862], ["C", 0.0, 0.3333, 0.4862], ["Si", 0.1667, 0.6667, 0.444], ["Si", 0.3333, 0.0, 0.444], ["Si", 0.1667, 0.1667, 0.444], ["Si", 0.3333, 0.5, 0.444], ["Si", 0.5, 0.8333, 0.444], ["Si", 0.5, 0.3333, 0.444], ["Si", 0.6667, 0.6667, 0.444], ["Si", 0.8333, 0.0, 0.444], ["Si", 0.6667, 0.1667, 0.444], ["Si", 0.8333, 0.5, 0.444], ["Si", 0.0, 0.8333, 0.444], ["Si", 0.0, 0.3333, 0.444], ["C", 1.0, 0.5, 0.43], ["C", 0.1667, 0.8333, 0.43], ["C", 0.0, 0.0, 0.43], ["C", 0.1667, 0.3333, 0.43], ["C", 0.3333, 0.6667, 0.43], ["C", 0.3333, 0.1667, 0.43], ["C", 0.5, 0.5, 0.43], ["C", 0.6667, 0.8333, 0.43], ["C", 0.5, 1.0, 0.43], ["C", 0.6667, 0.3333, 0.43], ["C", 0.8333, 0.6667, 0.43], ["C", 0.8333, 0.1667, 0.43], ["Si", 1.0, 0.5, 0.3877], ["Si", 0.1667, 0.8333, 0.3877], ["Si", 0.0, 0.0, 0.3877], ["Si", 0.1667, 0.3333, 0.3877], ["Si", 0.3333, 0.6667, 0.3877], ["Si", 0.3333, 0.1667, 0.3877], ["Si", 0.5, 0.5, 0.3877], ["Si", 0.6667, 0.8333, 0.3877], ["Si", 0.5, 1.0, 0.3877], ["Si", 0.6667, 0.3333, 0.3877], ["Si", 0.8333, 0.6667, 0.3877], ["Si", 0.8333, 0.1667, 0.3877], ["C", 0.1667, 0.6667, 0.3736], ["C", 0.3333, 0.0, 0.3736], ["C", 0.1667, 0.1667, 0.3736], ["C", 0.3333, 0.5, 0.3736], ["C", 0.5, 0.8333, 0.3736], ["C", 0.5, 0.3333, 0.3736], ["C", 0.6667, 0.6667, 0.3736], ["C", 0.8333, 0.0, 0.3736], ["C", 0.6667, 0.1667, 0.3736], ["C", 0.8333, 0.5, 0.3736], ["C", 0.0, 0.8333, 0.3736], ["C", 0.0, 0.3333, 0.3736], ["H", 0.1667, 0.6667, 0.3496], ["H", 0.3333, 0.0, 0.3496], ["H", 0.1667, 0.1667, 0.3496], ["H", 0.3333, 0.5, 0.3496], ["H", 0.5, 0.8333, 0.3496], ["H", 0.5, 0.3333, 0.3496], ["H", 0.6667, 0.6667, 0.3496], ["H", 0.8333, 0.0, 0.3496], ["H", 0.6667, 0.1667, 0.3496], ["H", 0.8333, 0.5, 0.3496], ["H", 0.0, 0.8333, 0.3496], ["H", 0.0, 0.3333, 0.3496], ["Si", 0.0068, 0.5038, 0.9998], ["Si", 0.1678, 0.8362, 0.9995], ["Si", 0.0013, 0.0024, 0.9997], ["Si", 0.1683, 0.3391, 0.9987], ["Si", 0.341, 0.6801, 0.0003], ["Si", 0.3357, 0.1755, 0.9986], ["Si", 0.5019, 0.5105, 0.0007], ["Si", 0.6688, 0.8389, 0.0013], ["Si", 0.503, 0.0118, 0.9992], ["Si", 0.665, 0.3428, 0.0002], ["Si", 0.8359, 0.6691, 0.0011], ["Si", 0.8313, 0.1737, 0.9993], ["C", 0.1701, 0.6722, 0.014], ["C", 0.3337, 0.0062, 0.0127], ["C", 0.1676, 0.1714, 0.0128], ["C", 0.3327, 0.5067, 0.0136], ["C", 0.5048, 0.8444, 0.0145], ["C", 0.4985, 0.34, 0.0142], ["C", 0.6704, 0.6726, 0.0148], ["C", 0.8363, 0.0072, 0.0133], ["C", 0.6676, 0.1752, 0.0138], ["C", 0.8376, 0.5032, 0.0139], ["C", 0.0022, 0.8375, 0.0141], ["C", 0.0012, 0.3355, 0.0135], ["Si", 0.1672, 0.6675, 0.0563], ["Si", 0.3334, 0.0012, 0.0557], ["Si", 0.167, 0.1676, 0.0558], ["Si", 0.3327, 0.5008, 0.0561], ["Si", 0.5006, 0.8354, 0.0565], ["Si", 0.4993, 0.334, 0.0563], ["Si", 0.6672, 0.6675, 0.0567], ["Si", 0.8341, 0.0016, 0.0561], ["Si", 0.6668, 0.168, 0.0562], ["Si", 0.8342, 0.5002, 0.0563], ["Si", 0.0005, 0.8342, 0.0564], ["Si", 0.0002, 0.3335, 0.0561], ["C", 0.1667, 0.5, 0.0703], ["C", 0.3333, 0.8333, 0.0703], ["C", 0.1667, 1.0, 0.0703], ["C", 0.3333, 0.3333, 0.0703], ["C", 0.5, 0.6667, 0.0703], ["C", 0.5, 0.1667, 0.0703], ["C", 0.6667, 0.5, 0.0703], ["C", 0.8333, 0.8333, 0.0703], ["C", 0.6667, 1.0, 0.0703], ["C", 0.8333, 0.3333, 0.0703], ["C", 0.0, 0.6667, 0.0703], ["C", 0.0, 0.1667, 0.0703], ["Si", 0.1667, 0.5, 0.1126], ["Si", 0.3333, 0.8333, 0.1126], ["Si", 0.1667, 1.0, 0.1126], ["Si", 0.3333, 0.3333, 0.1126], ["Si", 0.5, 0.6667, 0.1126], ["Si", 0.5, 0.1667, 0.1126], ["Si", 0.6667, 0.5, 0.1126], ["Si", 0.8333, 0.8333, 0.1126], ["Si", 0.6667, 1.0, 0.1126], ["Si", 0.8333, 0.3333, 0.1126], ["Si", 0.0, 0.6667, 0.1126], ["Si", 0.0, 0.1667, 0.1126], ["C", 0.1667, 0.6667, 0.1267], ["C", 0.3333, 0.0, 0.1267], ["C", 0.1667, 0.1667, 0.1267], ["C", 0.3333, 0.5, 0.1267], ["C", 0.5, 0.8333, 0.1267], ["C", 0.5, 0.3333, 0.1267], ["C", 0.6667, 0.6667, 0.1267], ["C", 0.8333, 0.0, 0.1267], ["C", 0.6667, 0.1667, 0.1267], ["C", 0.8333, 0.5, 0.1267], ["C", 0.0, 0.8333, 0.1267], ["C", 0.0, 0.3333, 0.1267], ["Si", 0.1667, 0.6667, 0.169], ["Si", 0.3333, 0.0, 0.169], ["Si", 0.1667, 0.1667, 0.169], ["Si", 0.3333, 0.5, 0.169], ["Si", 0.5, 0.8333, 0.169], ["Si", 0.5, 0.3333, 0.169], ["Si", 0.6667, 0.6667, 0.169], ["Si", 0.8333, 0.0, 0.169], ["Si", 0.6667, 0.1667, 0.169], ["Si", 0.8333, 0.5, 0.169], ["Si", 0.0, 0.8333, 0.169], ["Si", 0.0, 0.3333, 0.169], ["C", 1.0, 0.5, 0.1829], ["C", 0.1667, 0.8333, 0.1829], ["C", 0.0, 0.0, 0.1829], ["C", 0.1667, 0.3333, 0.1829], ["C", 0.3333, 0.6667, 0.1829], ["C", 0.3333, 0.1667, 0.1829], ["C", 0.5, 0.5, 0.1829], ["C", 0.6667, 0.8333, 0.1829], ["C", 0.5, 1.0, 0.1829], ["C", 0.6667, 0.3333, 0.1829], ["C", 0.8333, 0.6667, 0.1829], ["C", 0.8333, 0.1667, 0.1829], ["Si", 1.0, 0.5, 0.2253], ["Si", 0.1667, 0.8333, 0.2253], ["Si", 0.0, 0.0, 0.2253], ["Si", 0.1667, 0.3333, 0.2253], ["Si", 0.3333, 0.6667, 0.2253], ["Si", 0.3333, 0.1667, 0.2253], ["Si", 0.5, 0.5, 0.2253], ["Si", 0.6667, 0.8333, 0.2253], ["Si", 0.5, 1.0, 0.2253], ["Si", 0.6667, 0.3333, 0.2253], ["Si", 0.8333, 0.6667, 0.2253], ["Si", 0.8333, 0.1667, 0.2253], ["C", 0.1667, 0.6667, 0.2394], ["C", 0.3333, 0.0, 0.2394], ["C", 0.1667, 0.1667, 0.2394], ["C", 0.3333, 0.5, 0.2394], ["C", 0.5, 0.8333, 0.2394], ["C", 0.5, 0.3333, 0.2394], ["C", 0.6667, 0.6667, 0.2394], ["C", 0.8333, 0.0, 0.2394], ["C", 0.6667, 0.1667, 0.2394], ["C", 0.8333, 0.5, 0.2394], ["C", 0.0, 0.8333, 0.2394], ["C", 0.0, 0.3333, 0.2394], ["H", 0.1667, 0.6667, 0.2633], ["H", 0.3333, 0.0, 0.2633], ["H", 0.1667, 0.1667, 0.2633], ["H", 0.3333, 0.5, 0.2633], ["H", 0.5, 0.8333, 0.2633], ["H", 0.5, 0.3333, 0.2633], ["H", 0.6667, 0.6667, 0.2633], ["H", 0.8333, 0.0, 0.2633], ["H", 0.6667, 0.1667, 0.2633], ["H", 0.8333, 0.5, 0.2633], ["H", 0.0, 0.8333, 0.2633], ["H", 0.0, 0.3333, 0.2633], ["O", 0.9899, 0.9953, 0.6491], ["O", 0.7865, 0.964, 0.912], ["O", 0.6484, 0.8637, 0.8476], ["Tm", 0.1348, 0.6437, 0.6802], ["O", 0.9196, 0.4897, 0.7058], ["O", 0.9851, 0.8167, 0.9102], ["Ba", 0.3581, 0.0797, 0.7887], ["O", 0.6486, 0.1522, 0.7856], ["O", 0.3233, 0.4484, 0.9019], ["Tm", 0.5518, 0.8992, 0.9345], ["Tm", 0.2737, 0.7745, 0.8695], ["Tm", 0.4386, 0.4623, 0.8084], ["O", 0.7366, 0.3442, 0.8491], ["O", 0.0277, 0.5057, 0.9632], ["Tm", 0.7816, 0.0595, 0.8721], ["O", 0.5476, 0.3034, 0.9014], ["O", 0.8669, 0.7297, 0.8445], ["O", 0.8243, 0.1798, 0.9619], ["O", 0.268, 0.7466, 0.7872], ["Tm", 0.6544, 0.7202, 0.7503], ["O", 0.7658, 0.9106, 0.7191], ["O", 0.142, 0.944, 0.8246], ["O", 0.6363, 0.6157, 0.9063], ["O", 0.9577, 0.2649, 0.8962], ["O", 0.548, 0.8614, 0.7632], ["Tm", 0.1914, 0.9996, 0.9327], ["Tm", 0.7305, 0.3571, 0.801], ["O", 0.4336, 0.9574, 0.8396], ["Tm", 0.1682, 0.2914, 0.8713], ["O", 0.1604, 0.757, 0.7244], ["O", 0.901, 0.79, 0.7736], ["O", 0.2691, 0.2602, 0.8341], ["O", 0.1538, 0.3274, 0.6514], ["O", 0.5278, 0.477, 0.6471], ["Tm", 0.149, 0.5377, 0.8082], ["O", 0.1647, 0.3394, 0.9611], ["Tm", 0.9605, 0.441, 0.871], ["Tm", 0.7889, 0.7833, 0.9338], ["Tm", 0.8006, 0.8544, 0.8161], ["Tm", 0.0554, 0.9365, 0.8675], ["O", 0.3603, 0.7065, 0.964], ["O", 0.1601, 0.829, 0.9626], ["O", 0.9863, 0.4772, 0.6498], ["O", 0.1243, 0.6032, 0.9019], ["O", 0.3337, 0.184, 0.9611], ["O", 0.3427, 0.2849, 0.7072], ["O", 0.5354, 0.5015, 0.8503], ["Tm", 0.0821, 0.1926, 0.806], ["O", 0.6001, 0.6919, 0.7983], ["O", 0.5459, 0.3633, 0.7905], ["Tm", 0.7082, 0.2655, 0.93], ["O", 0.6511, 0.3541, 0.9641], ["O", 0.5036, 0.5293, 0.9649], ["O", 0.0772, 0.6349, 0.8435], ["Tm", 0.7063, 0.5126, 0.8739], ["Tm", 0.7197, 0.066, 0.7524], ["Ba", 0.4352, 0.5787, 0.6827], ["Tm", 0.647, 0.9825, 0.6807], ["O", 0.0581, 0.9481, 0.7041], ["O", 0.45, 0.8433, 0.704], ["O", 0.5117, 0.0176, 0.6503], ["Tm", 0.9434, 0.6365, 0.739], ["O", 0.7614, 0.6453, 0.7173], ["Tm", 0.9899, 0.6404, 0.9341], ["O", 0.8423, 0.6661, 0.9647], ["Tm", 0.4841, 0.1285, 0.8707], ["O", 0.511, 0.0304, 0.9625], ["O", 0.1745, 0.15, 0.7671], ["O", 0.3064, 0.6616, 0.6495], ["O", 0.9392, 0.5281, 0.7835], ["O", 0.189, 0.5076, 0.7112], ["Tm", 0.2433, 0.3559, 0.7387], ["O", 0.0431, 0.3462, 0.8379], ["O", 0.7324, 0.1705, 0.7099], ["O", 0.3251, 0.1597, 0.6494], ["Tm", 0.161, 0.164, 0.678], ["O", 0.836, 0.4665, 0.9068], ["Tm", 0.9514, 0.3151, 0.6893], ["Tm", 0.2389, 0.5461, 0.9329], ["O", 0.0356, 0.2005, 0.7159], ["O", 0.67, 0.8405, 0.9647], ["Tm", 0.0131, 0.7362, 0.8095], ["Tm", 0.4837, 0.8272, 0.8099], ["Tm", 0.4507, 0.384, 0.9313], ["O", 0.001, 0.9959, 0.9621], ["O", 0.4119, 0.7497, 0.9026], ["Tm", 0.8569, 0.8202, 0.6809], ["O", 0.3441, 0.6366, 0.839], ["O", 0.6151, 0.0806, 0.8984], ["O", 0.9549, 0.0502, 0.8473], ["O", 0.8272, 0.163, 0.6514], ["Ba", 0.333, 0.0024, 0.6937], ["Tm", 0.982, 0.1573, 0.9349], ["Tm", 0.987, 0.0032, 0.7429], ["O", 0.1287, 0.1237, 0.9029], ["Ba", 0.6616, 0.4038, 0.6845], ["O", 0.275, 0.969, 0.8893], ["Tm", 0.3329, 0.7137, 0.7407], ["Tm", 0.5031, 0.6533, 0.8737], ["O", 0.1616, 0.8217, 0.6512], ["O", 0.6742, 0.8277, 0.6517], ["O", 0.8338, 0.6575, 0.6503], ["O", 0.4379, 0.5735, 0.7424], ["O", 0.8714, 0.04, 0.7824], ["O", 0.2195, 0.4107, 0.7861]]}, "structure_after_r2scan": {"lattice_angstrom": [[9.228, 5.328, 0.0], [-9.228, 5.328, 0.0], [0.0, 0.0, 44.712]], "sites_fractional": [["Si", 0.9978, 0.4911, 0.6133], ["Si", 0.1634, 0.8277, 0.6146], ["Si", 0.9959, 0.995, 0.6126], ["Si", 0.1637, 0.3296, 0.6147], ["Si", 0.3268, 0.6625, 0.6137], ["Si", 0.3284, 0.1585, 0.6132], ["Si", 0.5041, 0.4939, 0.6124], ["Si", 0.6656, 0.8276, 0.6141], ["Si", 0.4965, 0.9972, 0.6141], ["Si", 0.6637, 0.3281, 0.6035], ["Si", 0.8319, 0.6628, 0.6137], ["Si", 0.8337, 0.1629, 0.6145], ["C", 0.1611, 0.6611, 0.5989], ["C", 0.3305, 0.9942, 0.5993], ["C", 0.1642, 0.1636, 0.5993], ["C", 0.3335, 0.4963, 0.6004], ["C", 0.4983, 0.8301, 0.6004], ["C", 0.4952, 0.3248, 0.5973], ["C", 0.6669, 0.6639, 0.5988], ["C", 0.8294, 0.996, 0.5993], ["C", 0.6663, 0.162, 0.5991], ["C", 0.8323, 0.4963, 0.5989], ["C", 0.9983, 0.8292, 0.5993], ["C", 0.9981, 0.3275, 0.5991], ["Si", 0.1658, 0.6658, 0.557], ["Si", 0.332, 0.998, 0.5571], ["Si", 0.1659, 0.166, 0.5571], ["Si", 0.3331, 0.4996, 0.5575], ["Si", 0.4993, 0.8324, 0.5575], ["Si", 0.4981, 0.3316, 0.5553], ["Si", 0.667, 0.6674, 0.5569], ["Si", 0.8328, 0.9994, 0.5571], ["Si", 0.6667, 0.165, 0.5559], ["Si", 0.8341, 0.5005, 0.5559], ["Si", 0.9998, 0.8329, 0.5571], ["Si", 0.0003, 0.332, 0.557], ["C", 0.1667, 0.5, 0.5426], ["C", 0.3333, 0.8333, 0.5426], ["C", 0.1667, 1.0, 0.5426], ["C", 0.3333, 0.3333, 0.5426], ["C", 0.5, 0.6667, 0.5426], ["C", 0.5, 0.1667, 0.5426], ["C", 0.6667, 0.5, 0.5426], ["C", 0.8333, 0.8333, 0.5426], ["C", 0.6667, 1.0, 0.5426], ["C", 0.8333, 0.3333, 0.5426], ["C", 0.0, 0.6667, 0.5426], ["C", 0.0, 0.1667, 0.5426], ["Si", 0.1667, 0.5, 0.5003], ["Si", 0.3333, 0.8333, 0.5003], ["Si", 0.1667, 1.0, 0.5003], ["Si", 0.3333, 0.3333, 0.5003], ["Si", 0.5, 0.6667, 0.5003], ["Si", 0.5, 0.1667, 0.5003], ["Si", 0.6667, 0.5, 0.5003], ["Si", 0.8333, 0.8333, 0.5003], ["Si", 0.6667, 1.0, 0.5003], ["Si", 0.8333, 0.3333, 0.5003], ["Si", 0.0, 0.6667, 0.5003], ["Si", 0.0, 0.1667, 0.5003], ["C", 0.1667, 0.6667, 0.4862], ["C", 0.3333, 0.0, 0.4862], ["C", 0.1667, 0.1667, 0.4862], ["C", 0.3333, 0.5, 0.4862], ["C", 0.5, 0.8333, 0.4862], ["C", 0.5, 0.3333, 0.4862], ["C", 0.6667, 0.6667, 0.4862], ["C", 0.8333, 0.0, 0.4862], ["C", 0.6667, 0.1667, 0.4862], ["C", 0.8333, 0.5, 0.4862], ["C", 0.0, 0.8333, 0.4862], ["C", 0.0, 0.3333, 0.4862], ["Si", 0.1667, 0.6667, 0.444], ["Si", 0.3333, 0.0, 0.444], ["Si", 0.1667, 0.1667, 0.444], ["Si", 0.3333, 0.5, 0.444], ["Si", 0.5, 0.8333, 0.444], ["Si", 0.5, 0.3333, 0.444], ["Si", 0.6667, 0.6667, 0.444], ["Si", 0.8333, 0.0, 0.444], ["Si", 0.6667, 0.1667, 0.444], ["Si", 0.8333, 0.5, 0.444], ["Si", 0.0, 0.8333, 0.444], ["Si", 0.0, 0.3333, 0.444], ["C", 1.0, 0.5, 0.43], ["C", 0.1667, 0.8333, 0.43], ["C", 0.0, 0.0, 0.43], ["C", 0.1667, 0.3333, 0.43], ["C", 0.3333, 0.6667, 0.43], ["C", 0.3333, 0.1667, 0.43], ["C", 0.5, 0.5, 0.43], ["C", 0.6667, 0.8333, 0.43], ["C", 0.5, 1.0, 0.43], ["C", 0.6667, 0.3333, 0.43], ["C", 0.8333, 0.6667, 0.43], ["C", 0.8333, 0.1667, 0.43], ["Si", 1.0, 0.5, 0.3877], ["Si", 0.1667, 0.8333, 0.3877], ["Si", 0.0, 0.0, 0.3877], ["Si", 0.1667, 0.3333, 0.3877], ["Si", 0.3333, 0.6667, 0.3877], ["Si", 0.3333, 0.1667, 0.3877], ["Si", 0.5, 0.5, 0.3877], ["Si", 0.6667, 0.8333, 0.3877], ["Si", 0.5, 1.0, 0.3877], ["Si", 0.6667, 0.3333, 0.3877], ["Si", 0.8333, 0.6667, 0.3877], ["Si", 0.8333, 0.1667, 0.3877], ["C", 0.1667, 0.6667, 0.3736], ["C", 0.3333, 0.0, 0.3736], ["C", 0.1667, 0.1667, 0.3736], ["C", 0.3333, 0.5, 0.3736], ["C", 0.5, 0.8333, 0.3736], ["C", 0.5, 0.3333, 0.3736], ["C", 0.6667, 0.6667, 0.3736], ["C", 0.8333, 0.0, 0.3736], ["C", 0.6667, 0.1667, 0.3736], ["C", 0.8333, 0.5, 0.3736], ["C", 0.0, 0.8333, 0.3736], ["C", 0.0, 0.3333, 0.3736], ["H", 0.1667, 0.6667, 0.3496], ["H", 0.3333, 0.0, 0.3496], ["H", 0.1667, 0.1667, 0.3496], ["H", 0.3333, 0.5, 0.3496], ["H", 0.5, 0.8333, 0.3496], ["H", 0.5, 0.3333, 0.3496], ["H", 0.6667, 0.6667, 0.3496], ["H", 0.8333, 0.0, 0.3496], ["H", 0.6667, 0.1667, 0.3496], ["H", 0.8333, 0.5, 0.3496], ["H", 0.0, 0.8333, 0.3496], ["H", 0.0, 0.3333, 0.3496], ["Si", 0.007, 0.5018, 0.0002], ["Si", 0.1667, 0.8338, 0.9997], ["Si", 0.0008, 0.9998, 0.9998], ["Si", 0.1668, 0.3364, 0.999], ["Si", 0.3403, 0.6791, 0.0004], ["Si", 0.3348, 0.1735, 0.9986], ["Si", 0.5004, 0.5093, 0.0006], ["Si", 0.6685, 0.837, 0.0015], ["Si", 0.5024, 0.0104, 0.999], ["Si", 0.6642, 0.3414, 0.9999], ["Si", 0.8354, 0.667, 0.0012], ["Si", 0.8306, 0.1719, 0.9995], ["C", 0.1698, 0.6709, 0.0143], ["C", 0.333, 0.0044, 0.0127], ["C", 0.167, 0.1693, 0.0129], ["C", 0.3316, 0.5053, 0.0136], ["C", 0.5047, 0.8432, 0.0144], ["C", 0.498, 0.339, 0.014], ["C", 0.6697, 0.6706, 0.0148], ["C", 0.836, 0.0056, 0.0134], ["C", 0.6669, 0.1741, 0.0138], ["C", 0.8371, 0.5013, 0.0138], ["C", 0.0014, 0.8355, 0.0142], ["C", 0.0004, 0.3336, 0.0138], ["Si", 0.1672, 0.6674, 0.0563], ["Si", 0.3333, 0.0008, 0.0557], ["Si", 0.1668, 0.1672, 0.0558], ["Si", 0.3323, 0.5005, 0.056], ["Si", 0.5007, 0.8353, 0.0564], ["Si", 0.4992, 0.3339, 0.0561], ["Si", 0.6672, 0.6671, 0.0566], ["Si", 0.8341, 0.0013, 0.0561], ["Si", 0.6667, 0.1679, 0.0561], ["Si", 0.834, 0.4997, 0.0562], ["Si", 0.0004, 0.8338, 0.0564], ["Si", 1.0, 0.333, 0.0561], ["C", 0.1667, 0.5, 0.0703], ["C", 0.3333, 0.8333, 0.0703], ["C", 0.1667, 1.0, 0.0703], ["C", 0.3333, 0.3333, 0.0703], ["C", 0.5, 0.6667, 0.0703], ["C", 0.5, 0.1667, 0.0703], ["C", 0.6667, 0.5, 0.0703], ["C", 0.8333, 0.8333, 0.0703], ["C", 0.6667, 1.0, 0.0703], ["C", 0.8333, 0.3333, 0.0703], ["C", 0.0, 0.6667, 0.0703], ["C", 0.0, 0.1667, 0.0703], ["Si", 0.1667, 0.5, 0.1126], ["Si", 0.3333, 0.8333, 0.1126], ["Si", 0.1667, 1.0, 0.1126], ["Si", 0.3333, 0.3333, 0.1126], ["Si", 0.5, 0.6667, 0.1126], ["Si", 0.5, 0.1667, 0.1126], ["Si", 0.6667, 0.5, 0.1126], ["Si", 0.8333, 0.8333, 0.1126], ["Si", 0.6667, 1.0, 0.1126], ["Si", 0.8333, 0.3333, 0.1126], ["Si", 0.0, 0.6667, 0.1126], ["Si", 0.0, 0.1667, 0.1126], ["C", 0.1667, 0.6667, 0.1267], ["C", 0.3333, 0.0, 0.1267], ["C", 0.1667, 0.1667, 0.1267], ["C", 0.3333, 0.5, 0.1267], ["C", 0.5, 0.8333, 0.1267], ["C", 0.5, 0.3333, 0.1267], ["C", 0.6667, 0.6667, 0.1267], ["C", 0.8333, 0.0, 0.1267], ["C", 0.6667, 0.1667, 0.1267], ["C", 0.8333, 0.5, 0.1267], ["C", 0.0, 0.8333, 0.1267], ["C", 0.0, 0.3333, 0.1267], ["Si", 0.1667, 0.6667, 0.169], ["Si", 0.3333, 0.0, 0.169], ["Si", 0.1667, 0.1667, 0.169], ["Si", 0.3333, 0.5, 0.169], ["Si", 0.5, 0.8333, 0.169], ["Si", 0.5, 0.3333, 0.169], ["Si", 0.6667, 0.6667, 0.169], ["Si", 0.8333, 0.0, 0.169], ["Si", 0.6667, 0.1667, 0.169], ["Si", 0.8333, 0.5, 0.169], ["Si", 0.0, 0.8333, 0.169], ["Si", 0.0, 0.3333, 0.169], ["C", 1.0, 0.5, 0.1829], ["C", 0.1667, 0.8333, 0.1829], ["C", 0.0, 0.0, 0.1829], ["C", 0.1667, 0.3333, 0.1829], ["C", 0.3333, 0.6667, 0.1829], ["C", 0.3333, 0.1667, 0.1829], ["C", 0.5, 0.5, 0.1829], ["C", 0.6667, 0.8333, 0.1829], ["C", 0.5, 1.0, 0.1829], ["C", 0.6667, 0.3333, 0.1829], ["C", 0.8333, 0.6667, 0.1829], ["C", 0.8333, 0.1667, 0.1829], ["Si", 1.0, 0.5, 0.2253], ["Si", 0.1667, 0.8333, 0.2253], ["Si", 0.0, 0.0, 0.2253], ["Si", 0.1667, 0.3333, 0.2253], ["Si", 0.3333, 0.6667, 0.2253], ["Si", 0.3333, 0.1667, 0.2253], ["Si", 0.5, 0.5, 0.2253], ["Si", 0.6667, 0.8333, 0.2253], ["Si", 0.5, 1.0, 0.2253], ["Si", 0.6667, 0.3333, 0.2253], ["Si", 0.8333, 0.6667, 0.2253], ["Si", 0.8333, 0.1667, 0.2253], ["C", 0.1667, 0.6667, 0.2394], ["C", 0.3333, 0.0, 0.2394], ["C", 0.1667, 0.1667, 0.2394], ["C", 0.3333, 0.5, 0.2394], ["C", 0.5, 0.8333, 0.2394], ["C", 0.5, 0.3333, 0.2394], ["C", 0.6667, 0.6667, 0.2394], ["C", 0.8333, 0.0, 0.2394], ["C", 0.6667, 0.1667, 0.2394], ["C", 0.8333, 0.5, 0.2394], ["C", 0.0, 0.8333, 0.2394], ["C", 0.0, 0.3333, 0.2394], ["H", 0.1667, 0.6667, 0.2633], ["H", 0.3333, 0.0, 0.2633], ["H", 0.1667, 0.1667, 0.2633], ["H", 0.3333, 0.5, 0.2633], ["H", 0.5, 0.8333, 0.2633], ["H", 0.5, 0.3333, 0.2633], ["H", 0.6667, 0.6667, 0.2633], ["H", 0.8333, 0.0, 0.2633], ["H", 0.6667, 0.1667, 0.2633], ["H", 0.8333, 0.5, 0.2633], ["H", 0.0, 0.8333, 0.2633], ["H", 0.0, 0.3333, 0.2633], ["O", 0.9878, 0.9917, 0.6489], ["O", 0.7821, 0.9584, 0.9124], ["O", 0.648, 0.8535, 0.8475], ["Tm", 0.1349, 0.6426, 0.6794], ["O", 0.9167, 0.483, 0.705], ["O", 0.9835, 0.81, 0.9104], ["Ba", 0.3622, 0.0684, 0.7871], ["O", 0.6502, 0.1404, 0.7862], ["O", 0.3256, 0.4415, 0.9021], ["Tm", 0.5503, 0.8936, 0.935], ["Tm", 0.2769, 0.7655, 0.8702], ["Tm", 0.4412, 0.4527, 0.8083], ["O", 0.7379, 0.3341, 0.8496], ["O", 0.0308, 0.503, 0.9637], ["Tm", 0.7777, 0.0521, 0.8721], ["O", 0.5477, 0.2949, 0.9015], ["O", 0.8722, 0.7169, 0.8445], ["O", 0.8232, 0.176, 0.9621], ["O", 0.2628, 0.7395, 0.7879], ["Tm", 0.6527, 0.7126, 0.75], ["O", 0.7644, 0.9042, 0.7188], ["O", 0.1171, 0.9501, 0.8199], ["O", 0.6386, 0.6075, 0.9063], ["O", 0.9562, 0.257, 0.8967], ["O", 0.5461, 0.8544, 0.763], ["Tm", 0.1922, 0.9952, 0.933], ["Tm", 0.7328, 0.347, 0.8014], ["O", 0.4283, 0.9485, 0.8391], ["Tm", 0.1688, 0.2837, 0.8721], ["O", 0.1561, 0.7499, 0.7247], ["O", 0.8963, 0.7731, 0.7728], ["O", 0.2776, 0.2497, 0.8361], ["O", 0.1518, 0.3238, 0.6515], ["O", 0.5271, 0.4749, 0.647], ["Tm", 0.1489, 0.5227, 0.8084], ["O", 0.1617, 0.3331, 0.9614], ["Tm", 0.9626, 0.4339, 0.8715], ["Tm", 0.7883, 0.7791, 0.934], ["Tm", 0.8051, 0.8425, 0.8162], ["Tm", 0.055, 0.9285, 0.8677], ["O", 0.3596, 0.7063, 0.964], ["O", 0.1579, 0.8244, 0.9628], ["O", 0.987, 0.4754, 0.6496], ["O", 0.1259, 0.596, 0.9026], ["O", 0.3323, 0.1803, 0.9612], ["O", 0.3436, 0.2805, 0.707], ["O", 0.5419, 0.496, 0.8499], ["Tm", 0.0908, 0.1679, 0.8072], ["O", 0.6008, 0.6838, 0.7981], ["O", 0.5465, 0.3503, 0.7902], ["Tm", 0.7042, 0.256, 0.9302], ["O", 0.6492, 0.3515, 0.9636], ["O", 0.4982, 0.5277, 0.9647], ["O", 0.0824, 0.6303, 0.8436], ["Tm", 0.7144, 0.5115, 0.8735], ["Tm", 0.7239, 0.0577, 0.7521], ["Ba", 0.4334, 0.5739, 0.6825], ["Tm", 0.6457, 0.979, 0.6802], ["O", 0.0567, 0.941, 0.7031], ["O", 0.4464, 0.8384, 0.7039], ["O", 0.5113, 0.0161, 0.6502], ["Tm", 0.9383, 0.6257, 0.7387], ["O", 0.7567, 0.6365, 0.7165], ["Tm", 0.9899, 0.6342, 0.9346], ["O", 0.8419, 0.6619, 0.9647], ["Tm", 0.4815, 0.125, 0.8698], ["O", 0.5112, 0.0292, 0.9622], ["O", 0.1803, 0.1396, 0.7659], ["O", 0.3075, 0.6597, 0.6496], ["O", 0.9423, 0.5177, 0.7836], ["O", 0.1869, 0.5012, 0.7109], ["Tm", 0.2422, 0.3478, 0.7387], ["O", 0.046, 0.3373, 0.8386], ["O", 0.7322, 0.1647, 0.7101], ["O", 0.3272, 0.1586, 0.6492], ["Tm", 0.1603, 0.1587, 0.6772], ["O", 0.8358, 0.459, 0.9071], ["Tm", 0.9527, 0.3117, 0.689], ["Tm", 0.2415, 0.5395, 0.9339], ["O", 0.0344, 0.1927, 0.7162], ["O", 0.6707, 0.8377, 0.965], ["Tm", 0.0252, 0.7319, 0.808], ["Tm", 0.4853, 0.8202, 0.8099], ["Tm", 0.4575, 0.3808, 0.9318], ["O", 0.001, 0.9903, 0.9622], ["O", 0.4132, 0.7399, 0.903], ["Tm", 0.8535, 0.8145, 0.6801], ["O", 0.3461, 0.6278, 0.8388], ["O", 0.6073, 0.0705, 0.8981], ["O", 0.9527, 0.0415, 0.8487], ["O", 0.8249, 0.1598, 0.6512], ["Ba", 0.3333, 0.9998, 0.6935], ["Tm", 0.9807, 0.1516, 0.9356], ["Tm", 0.9894, 0.993, 0.7427], ["O", 0.126, 0.1149, 0.9033], ["Ba", 0.6565, 0.3961, 0.6837], ["O", 0.2709, 0.9601, 0.8883], ["Tm", 0.3293, 0.7073, 0.7405], ["Tm", 0.5041, 0.6441, 0.8739], ["O", 0.1629, 0.8216, 0.651], ["O", 0.6734, 0.8248, 0.6515], ["O", 0.8336, 0.6531, 0.6499], ["O", 0.4343, 0.5666, 0.7427], ["O", 0.8736, 0.0263, 0.7826], ["O", 0.2221, 0.3938, 0.7872]]}, "definitions": "The barrier for holes is the channel's valence edge less the insulator's, and that for electrons is the insulator's conduction edge less the channel's. By our own rule, the glass's valence edge passes over one filled level for every 20 anions, which in oxides usually puts it 0.2 to 0.7 eV under the highest, and with nitrogen can put it further. Its conduction edge passes over up to as many empty levels that are spread over fewer than ten atoms.", "run_times": ["r²SCAN and HSE06 on the channel's crystal in our DFT code (8 atoms): 8 s on 16 vCPUs (Intel Xeon).", "melt, quench and vibrations of the glass with PET-MAD, 6 runs (98 atoms): 1,372 to 1,481 s each on 4 vCPUs (AMD EPYC).", "r²SCAN relaxation of the glass in our DFT code, 6 runs (98 atoms): 196 to 450 s each on 16 vCPUs (AMD EPYC).", "levels of the glass in our DFT code, once with HSE06 and twice with dielectric-dependent PBE0, 6 runs (98 atoms): 214 to 361 s each on 16 vCPUs (AMD EPYC).", "melt and quench of the insulator on the channel with PET-MAD, 10 runs (273 atoms): 644 to 1,509 s each on 16 vCPUs (AMD EPYC, Intel Xeon).", "r²SCAN relaxation of the stack in our DFT code, 10 runs (369 atoms): 241 to 536 s each on 16 vCPUs (AMD EPYC)."]}